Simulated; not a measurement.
{"formula": "CH6F6N3P", "space_group": "R-3m", "property": "orbital make-up of the electronic states", "method": {"name": "r²SCAN+rVV10, with Löwdin's projections of the states", "program": "our DFT code", "known_error": "In our tests on 61 crystals, our DFT code and VASP agreed within 0.05 eV on a centre and 1 point on a share nine times in ten, but another choice of orbitals often changes a share by 10 to 60% of itself, and typically moves a centre by 0.1 eV, or by 0.3 for an early metal's d and 0.7 for a metal's p."}, "notes": ["Our DFT code projects the states on free atoms' orbitals, made orthogonal by Löwdin's method, and our own script averages over energy, so counts and shares are approximate.", "A shell's centre is the mean energy of the middle 80% of its filled states, over all its element's atoms, and its marks are the means around their 10% and 90% points. Its count includes its share of the bonds, so a formally empty shell has one too.", "Energies are from the valence-band top, and states are counted down to −12 eV. A shell may have gaps between its marks, so its centre is a mean and needn't be a level. Weight in a distant band can pull a mark far out, and the centre too.", "The shares of the highest filled and the lowest empty state are means over any states that are degenerate with them. Those within 0.3 eV can differ, since a flatter band nearby can outweigh that state.", "The remaining notes are on the crystal's structure and ground state.", "In a crystal of molecules, the gap in r²SCAN+rVV10 was typically 35 to 45% narrower than by G₀W₀ in our tests."], "caution": "Some of these results are doubtful; see the notes after them.", "structure": {"cell": {"a": 8.157, "c": 15.672}, "sites": [["C", "6c", 0, 0, 0.2473], ["H", "36i", 0.0248, 0.2613, 0.7519], ["P", "3a", 0, 0, 0], ["P", "3b", 0, 0, 0.5], ["N", "18h", 0.094, 0.906, 0.7528], ["F", "18h", 0.0934, 0.9066, 0.4404], ["F", "18h", 0.0936, 0.9064, 0.0596]], "relaxed_in": "r²SCAN+rVV10", "starting_structure": "a measured one from the Crystallography Open Database"}, "values": {"filled_shells": {"C 2p": {"electrons_per_atom": 1.8, "centre_eV": -5.99, "lower_mark_eV": -8.6, "upper_mark_eV": -4.2}, "H 1s": {"electrons_per_atom": 0.5, "centre_eV": -7.31, "lower_mark_eV": -10.2, "upper_mark_eV": -5.6}, "P 3p": {"electrons_per_atom": 0.8, "centre_eV": -7.67, "lower_mark_eV": -8.0, "upper_mark_eV": -7.1}, "N 2p": {"electrons_per_atom": 4.2, "centre_eV": -4.8, "lower_mark_eV": -9.3, "upper_mark_eV": -0.1}, "F 2p": {"electrons_per_atom": 5.6, "centre_eV": -4.52, "lower_mark_eV": -7.9, "upper_mark_eV": -2.6}}, "shares_within_0.3_eV_of_the_valence_band_top_percent": {"N 2p": 98, "F 2p": 1, "the rest": 1}, "shares_within_0.3_eV_of_the_conduction_band_bottom_percent": {"C 2p": 22, "N 2p": 21, "H 1s": 19, "F 2p": 4, "the rest": 34}, "shares_of_the_highest_filled_state_percent": {"N 2p": 98, "F 2p": 1, "the rest": 1}, "shares_of_the_lowest_empty_state_percent": {"H 1s": 31, "N 2p": 10, "C 2p": 8, "F 2p": 6, "the rest": 45}}, "ground_state": {"method": "r²SCAN+rVV10", "program": "our DFT code", "energy_above_hull_meV_per_atom": 0, "magnetic_order": "none"}, "notes_on_the_results": {"notes": ["What a shell has below the lowest energy that is counted, as in the 2s bands of N, O and F, is left out, so its count can be short. That limit may run through a band here, so the marks and centres of H 1s may depend on it.", "The rest of the states lies in shells that aren't named, such as most elements' outer s, or in no orbital, as between the atoms. At the lowest empty state it is so large that the named shells are a poor description.", "The remaining notes are on the crystal's structure and ground state.", "Its volume ends 11% smaller and its cell's c ends 8% shorter than in the measured structure from which it began. The calculation leaves out thermal and zero-point expansion."]}, "run_times": {"this_property": ["Our DFT code, r²SCAN+rVV10 single point with density of states (34 atoms, 4×4×4 k-mesh, 9×9×9 k-mesh for the density of states): 21 s on 16 vCPUs (Intel Xeon)."]}}